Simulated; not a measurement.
{"formula": "YRhO3", "space_group": "Pnma", "property": "surface energy and band edges", "of": {"face": "(1 0 0)", "termination": "2 O, with Y at 0.62 Å beneath it as cut"}, "method": {"name": "r²SCAN on a slab, with HSE06 for the band edges that are marked so", "program": "dft", "known_error": "In our tests on ten faces, ionisation energies were on average 0.4 eV off in HSE06 and 0.8 in r²SCAN, and up to 1.1 and 1.7 too low (MgO), and seven faces' affinities 0.3 and 0.4 eV off on average, and up to 0.9 and 1.2; the surface energy is untested."}, "notes": ["The band edges are the crystal's own, and leave out the face's states in the gap.", "The cut breaks 15.1 Y–O (2.26 to 2.47 Å) and 10.1 Rh–O (2.06 Å) bonds per nm², for the two new faces together.", "The slab is bare and stoichiometric. A learned potential (PET-OMat) chose its cut and starting positions, from which r²SCAN relaxed it, with its middle held. A reconstruction may have been missed.", "The remaining notes are on the crystal's structure and ground state.", "In our tests on compounds of Rh, Ir, Pd, Pt or Au with oxygen or a halogen, the gap in r²SCAN was typically 30 to 50% narrower than HSE06's, which may itself be too wide."], "structure": {"cell": {"a": 5.751, "b": 7.586, "c": 5.227}, "sites": [["Y", "4c", 0.0836, 0.25, 0.4705], ["Rh", "4a", 0, 0, 0], ["O", "4c", 0.4489, 0.25, 0.6317], ["O", "8d", 0.1907, 0.5615, 0.6775]], "relaxed_in": "r²SCAN", "starting_structure": "a calculated one from the Materials Project", "slab": {"atoms": 60, "thickness_A": 17.3, "surface_cell": {"a": 5.23, "b": 7.59, "gamma": 90.0}}}, "values": {"surface_energy_J_per_m2": 1.84, "ionisation_energy_eV": 4.85, "electron_affinity_eV": 3.66, "ionisation_energy_hse06_eV": 5.67, "electron_affinity_hse06_eV": 3.04, "gap_at_face_eV": 0.53, "filled_surface_states_above_valence_top_eV": 0.13, "empty_surface_states_below_conduction_bottom_eV": 0.54, "tensile_surface_stress_averaged_over_directions_N_per_m": 0.7, "outer_atoms_move_out_from_slab_middle_A": {"O": -0.12}}, "ground_state": {"method": "r²SCAN", "program": "dft", "energy_above_hull_meV_per_atom": 0, "magnetic_order": "none"}, "run_times": {"this_property": ["The learned potential PET-OMat, first guess at the structure, which DFT may not use (20 atoms): 17 s on 4 vCPUs (AMD EPYC).", "The learned potential PET-OMat, screening and relaxations of candidate slabs, 4 runs (at most 128 atoms): from 1.7 min (1 face) to 13 min (14 faces) on 16 vCPUs (AMD EPYC), summing to 20 min.", "r²SCAN relaxation in a fixed cell, 6 runs (cell with vacuum): from 15 s (40 atoms, 9 k-points, 6 steps) to 42 s (40 atoms, 12 k-points, 6 steps) on 16 vCPUs, summing to 2.7 min.", "r²SCAN single point, 8 runs (cell with vacuum): from 18 s (40 atoms, 20 k-points) to 2.0 min (60 atoms, 110 k-points) on 16 vCPUs (AMD EPYC), summing to 4.8 min.", "r²SCAN single point, 5 runs: from 20 s (20 atoms, 150 k-points) to 71 s (40 atoms, 12 k-points, cell with vacuum) on 4 vCPUs, summing to 3.2 min.", "r²SCAN single point, 2 runs (20 atoms): 19 s (144 k-points) and 30 s (140 k-points) on 4 vCPUs (Intel Xeon).", "r²SCAN single point (20 atoms, 990 k-points): 25 s on 16 vCPUs (AMD EPYC).", "r²SCAN single point with band energies, 3 runs (60 atoms, cell with vacuum): from 43 s (24 k-points, bands at 22 k-points) to 52 s (20 k-points, bands at 22 k-points) on 16 vCPUs (AMD EPYC), summing to 2.4 min.", "r²SCAN single point with band energies, 2 runs (20 atoms, bands at 1 k-point): 13 s (36 k-points) and 20 s (90 k-points) on 4 vCPUs (Intel Xeon).", "HSE06 single point with band energies (20 atoms, 90 k-points, bands at 3 k-points): 33 s on 16 vCPUs (AMD EPYC).", "HSE06 single point, 3 runs (40 atoms, cell with vacuum): from 55 s (9 k-points) to 4.1 min (12 k-points) on 16 vCPUs, summing to 6.7 min.", "Together these used 10 vCPU-hours.", "These runs were for 4 cuts of its faces together."]}}